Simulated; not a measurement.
{"formula": "Sc3FeAl3Si2", "space_group": "P-62m", "property": "Bader charges", "method": {"name": "r²SCAN, with Bader's analysis of the density", "program": "our DFT code", "known_error": "In our tests on over 100 crystals, our DFT code's and VASP's mean charges of an element differed by 0.01 e in the median, and by about 0.3 e at most, in perchlorates, where our DFT code's match a calculation with all the electrons."}, "notes": ["A Bader charge is not an oxidation state: in a salt it's usually smaller, and in an alloy it also counts how the atoms share the space.", "Our own script averages the atoms' charges, and gives any maximum of the density on a bond between two like atoms of a non-metal or metalloid to those atoms.", "Electrons between the atoms, as in an electride, count as an atom's unless the density has a maximum there.", "The remaining notes are on the crystal's structure and ground state.", "r²SCAN can give a metal moments that are too large, or that the real one lacks, and can choose the wrong order."], "structure": {"cell": {"a": 6.581, "c": 3.992}, "sites": [["Sc", "3f", 0.4143, 0, 0], ["Fe", "1a", 0, 0, 0], ["Al", "3g", 0.7647, 0, 0.5], ["Si", "2d", "1/3", "2/3", 0.5]], "relaxed_in": "r²SCAN", "starting_structure": "a calculated one from the Open Quantum Materials Database"}, "values": {"mean_charges_e": {"Sc": 1.5, "Fe": -3.09, "Al": 1.19, "Si": -2.49}, "mean_basin_volumes_Å3": {"Sc": 11.3, "Fe": 27.3, "Al": 10.5, "Si": 28.6}}, "ground_state": {"method": "r²SCAN", "program": "our DFT code", "energy_above_hull_meV_per_atom": 0, "magnetic_order": "antiferromagnetic"}, "run_times": {"this_property": ["Our DFT code, r²SCAN single point with Bader charges (18 atoms, 448 k-points, spin-polarised): 46 s on 16 vCPUs (AMD EPYC)."]}}